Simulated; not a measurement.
{"formula": "Ag3AsS3", "space_group": "R3c", "property": "vacancy", "of": {"defect": "As vacancy", "charge": 0}, "method": {"name": "r²SCAN supercell, relaxed in a fixed cell", "program": "dft", "known_error": "In 25 pure metals the vacancy's energy was 0.3 eV from the measured one on average and up to 1.1 eV off, and five vacancies other than O's in compounds with a gap were 0.2 to 1.1 eV too low; no alloy or metallic compound was checked, and of magnetic compounds only two oxides, whose O vacancies were 0.3 and 0.9 eV too high."}, "notes": ["Only the neutral defect was calculated, though in a crystal with a gap a charged one may cost less.", "The remaining notes are on the crystal's structure and ground state.", "r²SCAN puts Cu's and Ag's filled d levels too high, so such a compound's gap is typically 0.6 to 1.1 eV too narrow, and can close."], "caution": "The crystal's structure or ground state is in some doubt; see the notes after the results.", "values": {"formation_energy_with_its_atom_put_in_its_element_eV": null, "element_as": null, "change_of_net_moment_muB": null}, "structure": {"cell": {"a": 10.733, "c": 9.138}, "sites": [["Ag", "18b", -0.0374, 0.3757, 0], ["As", "6a", 0, 0, 0.3829], ["S", "18b", 0.1159, 0.2155, 0.5026]], "relaxed_in": "r²SCAN", "starting_structure": "a calculated one from the Materials Project"}, "ground_state": {"method": "r²SCAN", "program": "dft", "energy_above_hull_meV_per_atom": 0, "magnetic_order": "none"}, "notes_on_the_results": {"notes": ["Its energy isn't settled. Of the 46 atoms over 5.5 Å away, it moves 1 by more than the 0.5 Å that is allowed. The largest such move is Ag's 1.00 Å, so the supercell may be too small for it, or the crystal unstable. In a supercell of 70 atoms that repeats every 10.7 Å, the calculation gave 1.70 eV for the vacancy, against black As (space group Cmce, not its usual form). That is after 0.27 eV was taken off, by an estimate, for electrons or holes that crowd the bands. The vacancy is set against the supercell relaxed without it, which lies 0.02 eV above the undistorted crystal. The cell's net moment changed by 0.54 μB. A lone vacancy's energy in this crystal may be very different, so nothing here counts as a value. A learned potential (PET-OMat) gave DFT its first guess. Two further starting structures for DFT had a new bond between two of the vacancy's anions, or one anion moved into the empty site. Those gave no clearly lower form.", "The remaining notes are on the crystal's structure and ground state.", "The crystal's relaxation moved far from the starting structure."]}, "run_times": {"this_property": ["The learned potential PET-OMat, relaxations of a supercell with a vacancy (69 atoms, 1 defect position): 34 s on 16 vCPUs (AMD EPYC).", "r²SCAN relaxation in a fixed cell, 9 runs (4 k-points): from 37 s (69 atoms, 12 steps) to 3.0 min (69 atoms, 16 steps) on 16 vCPUs, summing to 12 min.", "r²SCAN single point, 13 runs: from 22 s (69 atoms, 4 k-points, spin-polarised) to 3.5 min (69 atoms, 16 k-points, spin-polarised) on 16 vCPUs (Intel Xeon), summing to 14 min.", "r²SCAN single point, 2 runs (14 atoms): 8 s (20 k-points) and 16 s (80 k-points) on 4 vCPUs (Intel Xeon).", "Together these used 7.0 vCPU-hours.", "Its runs, timed or not, include those on the perfect crystal, but not any shared ones behind its element's energy."]}}